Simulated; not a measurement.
{"formula": "CrRu5Al4", "space_group": "P4/mmm", "property": "orbital make-up of the electronic states", "method": {"name": "r²SCAN, with Löwdin's projections of the states", "program": "our DFT code", "known_error": "In our tests on 61 crystals, our DFT code and VASP agreed within 0.05 eV on a centre and 1 point on a share nine times in ten, but another choice of orbitals often changes a share by 10 to 60% of itself, and typically moves a centre by 0.1 eV, or by 0.3 for an early metal's d and 0.7 for a metal's p."}, "notes": ["Our DFT code projects the states on free atoms' orbitals, made orthogonal by Löwdin's method, and our own script averages over energy, so counts and shares are approximate.", "A shell's centre is the mean energy of the middle 80% of its filled states, over all its element's atoms, and its marks are the means around their 10% and 90% points. Its count includes its share of the bonds, so a formally empty shell has one too.", "Energies are from the Fermi level, and states are counted down to −12 eV, or −17 for Cr 3d and Al 3p. A shell may have gaps between its marks, so its centre is a mean and needn't be a level. Weight in a distant band can pull a mark far out, and the centre too.", "Densities of states are of both spins, and are converged to about 5%, except beside narrow peaks and in dips. Those at the Fermi level are averaged over about 0.1 eV, so beside a steep edge they take in its tail.", "The rest of the states lies in shells that aren't named, such as most elements' outer s, or in no orbital, as between the atoms. Most metals' empty p shells aren't projected on, so their neighbours' counts and shares take in part of that weight.", "The remaining notes are on the crystal's structure and ground state.", "r²SCAN puts the magnetic metals Cr, Fe and Co too low in energy beside many of their compounds, so one that has been made can seem unstable, most of all where that element is among its competing phases.", "r²SCAN can give a metal moments that are too large, or that the real one lacks, and can choose the wrong order."], "structure": {"cell": {"a": 2.97, "c": 14.965}, "sites": [["Cr", "1a", 0, 0, 0], ["Ru", "1d", 0.5, 0.5, 0.5], ["Ru", "2h", 0.5, 0.5, 0.0985], ["Ru", "2h", 0.5, 0.5, 0.299], ["Al", "2g", 0, 0, 0.202], ["Al", "2g", 0, 0, 0.4005]], "relaxed_in": "r²SCAN", "starting_structure": "a calculated one from the Alexandria database"}, "values": {"filled_shells": {"Cr 3d": {"electrons_per_atom": 4.9, "centre_eV": -2.4, "lower_mark_eV": -4.5, "upper_mark_eV": -0.4}, "Ru 4d": {"electrons_per_atom": 7.5, "centre_eV": -2.35, "lower_mark_eV": -4.9, "upper_mark_eV": -0.6}, "Al 3p": {"electrons_per_atom": 2.0, "centre_eV": -3.73, "lower_mark_eV": -7.0, "upper_mark_eV": -0.9}}, "states_at_the_fermi_level_per_eV_per_atom": 0.62, "mean_states_per_eV_per_atom_in_ranges_from_the_fermi_level": {"−1.5 to 0 eV": 1.13, "−0.3 to 0 eV": 0.74, "0 to 0.3 eV": 0.62, "0 to 1.5 eV": 0.45}, "shares_at_the_fermi_level_percent": {"Ru 4d": 75, "Cr 3d": 11, "Al 3p": 9, "the rest": 5}, "states_at_the_fermi_level_per_eV_per_atom_of_its_element": {"Cr 3d": 0.69, "Ru 4d": 0.93, "Al 3p": 0.15}}, "ground_state": {"method": "r²SCAN", "program": "our DFT code", "energy_above_hull_meV_per_atom": 9, "magnetic_order": "antiferromagnetic"}, "notes_on_the_results": {"notes": ["Within 1.5 eV of the Fermi level the density of states, per eV and atom and averaged over about 0.1 eV, is highest (1.42) at −1.05 eV. Within 1.5 eV of the Fermi level it is lowest (0.29) at +0.75 eV."]}, "run_times": {"this_property": ["Our DFT code, r²SCAN single point with density of states (20 atoms, 432 k-points, 1,452-point k-mesh for the density of states, spin-polarised): 1.9 min on 16 vCPUs (AMD EPYC)."]}}